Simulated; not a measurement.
{"what": "Modifying a surface, as before an etch: added H, on bare Pd(100)", "coverage": "16 H atoms in the cell, which is 13.2 per nm², or 1 for each (1×1) cell of the unreconstructed face", "series": "The coverage changes, through 1, 4, 8, 12, 16, 24 and 32 in the cell.", "method": "Plane-wave PAW DFT in our DFT code, with a smooth cutoff centred on 570 eV, a Γ-centred 3×3 mesh, a dipole correction, and Gaussian smearing of 0.2 eV, extrapolated to zero. Slabs and gases were relaxed in r²SCAN+rVV10. RPBE and rev-vdW-DF2 are single points on the r²SCAN+rVV10 structures and lattice, and of those only rev-vdW-DF2 has dispersion. The cell keeps the untreated lattice, so a modified layer can be strained. Energies have no zero-point, thermal or spin–orbit terms, and none is a barrier. Each slab's energy had a search for lower electronic states, spin-polarised ones included. Each gas is the lowest of a few shapes, in each functional's own lowest spin, which needn't be the measured ground state.", "starting_surface": "Pd₈₀, over 121.1 Å². The slab was cut from the bulk crystal, with 5 atomic layers. The lowest 2 are held at the bulk's places.", "search": "Basin hopping with short anneals, on the learned potentials PET-MAD-XS and PET-MAD-S (1.6), which have no spin, tried 31,445 structures, with the added atoms on the surface, in its bonds and beneath it. The lowest structures at a lower coverage (repeated at other sites) and with other added elements were also tried here, first on a learned potential. The surface's own atoms could move, but none was added or lost. A structure didn't count if a molecule had come off (but for a hydride that hydrogen bonds hold), if two like added atoms had bonded, if one lay among the held atoms, or if it stood over 6 Å above the starting top. DFT calculated 17 of them and relaxed 4, with PET-MAD-S choosing the optimiser's steps. The lowest in this cell needn't be the real surface's form, nor one that it can reach.", "known_errors": "This kind's check against measurements passed for structures, and missed for energies and levels. In r²SCAN+rVV10, 25 bond lengths of adatoms on metals, Si and Ge were off by a mean 1.3% (0.03 Å), and the commonest site was right in all 30 layers, though for I on Ni(100) the lowest structure was a rebuilt one, and not the measured overlayer. It overbound H, O, Cl and I on metals by a mean 12% of the bond to the free atom (0.41 eV in 14 cases, against a mark of 8%), and by 28% in the four with a halogen. On those 14, rev-vdW-DF2 erred by 12% and RPBE by 5%. They take the lowest calculated coverage, which can be below the measured one. In r²SCAN+rVV10, eight changes of a work function, ionisation energy or electron affinity were off by a mean 38% (0.51 eV, against a mark of 25%), and 11 of 12 measured signs were right. The largest error was 87% (2.6 eV), for O on diamond, where the search found a rebuilt layer that the real surface needn't have. Against nine measured enthalpies of reactions among main-group gases, the bare electronic energies were off by a mean 2% (0.16 eV) in r²SCAN+rVV10, 8% in RPBE, 5% in rev-vdW-DF2 and 2% in HSE06. Against four of tungsten's fluorides, which also lack spin–orbit coupling, r²SCAN+rVV10 overbound by a mean 7% (0.9 eV). Removal energies haven't been checked against measurements, and aren't etch rates. They can jump by several eV between coverages, with how well the hole heals. Of about 1,600 whose remaining atoms another calculation also reached, a fifth were over 10% lower with the rest in its lowest known form. RPBE's removal energies can be far below the others'. In one test each on Si, TiN and HfO₂, relaxing the slabs in RPBE at its own volume raised them by 1, 5 and 19% (up to 0.65 eV), which closed under a fifth of that difference. A second search, twice as hard and from another seed, ended over 0.05 eV a cell above or below the first in 3 of 78 plain overlayers, and in 33 of 76 rebuilt layers. Those 33 differed by a median 3% of the mean reaction energy (0.04 eV), and four by over 10%. On the same structures and one k-point, VASP differed from our DFT code by a mean 0.7% in both 173 reaction energies (0.01 eV) and 100 removal energies (0.03 eV).", "doubts": ["Some of these results are doubtful; see the notes after them."], "lowest_structure_in_r²SCAN+rVV10": "The added atoms lie on the surface, and break none of its back bonds.", "reaction_energies_eV (negative is downhill)": [{"reaction": "1/2 H₂(g) → H(surface)", "mean_from_the_starting_surface": {"r²SCAN+rVV10": -0.58, "RPBE": -0.32, "rev-vdW-DF2": -0.47}, "methods_on_its_sign": "they agree", "mean_from_12_to_16_in_the_cell": {"r²SCAN+rVV10": -0.59, "RPBE": -0.31, "rev-vdW-DF2": -0.47}}, {"reaction": "H(g) → H(surface)", "mean_from_the_starting_surface": {"r²SCAN+rVV10": -2.91, "RPBE": -2.61, "rev-vdW-DF2": -2.9}, "methods_on_its_sign": "they agree"}], "taking_off_an_atom": {"about": "The energy to take one atom of the surface into the gas, alone or with ligands from within 5 Å. PET-MAD-S ranked up to 12 unlike atoms that have enough within that reach, mostly with only their own and the nearest others, and DFT relaxed what the easiest of those left behind. That had no further search, so each value is an upper bound on its reaction's energy in this cell. A lone atom was taken from a modified site. Bonds and moves are net changes, since a like atom can drop into the hole. Only these products were tried.", "from_this_surface": [{"leaves_as": "Pd(g)", "its_unpaired_electrons_in_r²SCAN+rVV10": 0, "energy_eV": {"r²SCAN+rVV10": 5.08, "RPBE": 3.53, "rev-vdW-DF2": 4.6}, "methods_on_the_sign": "they agree", "bonds_cut": {"Pd–Pd": 8, "Pd–H": 4}, "atoms_tried": 1, "largest_move_of_the_rest_Å": 0.35, "doubts": ["Some of these results are doubtful; see the notes after them."], "notes_on_the_results": {"doubts": ["It's magnetic in r²SCAN+rVV10 (22.7 μB over all atoms) but hardly or not at all in RPBE, so that may be r²SCAN's known excess of magnetism.", "In r²SCAN+rVV10 the program warned of: unconfirmed state.", "In RPBE the program warned of: unconfirmed state.", "In rev-vdW-DF2 the program warned of: unconfirmed state."]}}], "from_the_starting_surface": [{"leaves_as": "Pd(g)", "its_unpaired_electrons_in_r²SCAN+rVV10": 0, "energy_eV": {"r²SCAN+rVV10": 5.07, "RPBE": 3.61, "rev-vdW-DF2": 4.66}, "methods_on_the_sign": "they agree", "bonds_cut": {"Pd–Pd": 8}, "atoms_tried": 1, "largest_move_of_the_rest_Å": 0.07, "doubts": ["Some of these results are doubtful; see the notes after them."], "notes_on_the_results": {"doubts": ["It's magnetic in r²SCAN+rVV10 (28.3 μB over all atoms) but hardly or not at all in RPBE, so that may be r²SCAN's known excess of magnetism.", "In r²SCAN+rVV10 the program warned of: unconfirmed state.", "In RPBE the program warned of: unconfirmed state.", "In rev-vdW-DF2 the program warned of: unconfirmed state."]}}]}, "the_modified_layer": {"about": "All in r²SCAN+rVV10, as means over each group. For the surface's own atoms, two numbers are the values before and after the modification. Bonds are judged by distance. A back bond joins two of the starting surface's atoms, other than H and terminal groups, and counts as broken once it's 25% longer or another atom has gone into it. ICOHP (more negative for a stronger covalent bond, and not a bond energy) and the bond order ICOBI come from our DFT code's own, still provisional projection, and compare only between bonds of the same elements. Bader's charges are left out where their basins are in doubt. Löwdin's depend on the projection, and show only trends.", "added_atoms": [{"atoms": "14 H, bonded to 5 Pd", "height_over_those_Å": 0.65, "Bader_charge_e": -0.11, "Löwdin_charge_e": -0.18, "H–Pd": {"length_Å": 2.026, "range_Å": [1.96, 2.3], "ICOHP_eV": -1.06, "ICOBI": 0.15}}, {"atoms": "2 H, bonded to 4 Pd", "height_over_those_Å": 0.26, "Bader_charge_e": -0.11, "Löwdin_charge_e": -0.18, "H–Pd": {"length_Å": 1.961, "ICOHP_eV": -1.23, "ICOBI": 0.17}}], "lowest_and_highest_added_atom_over_the_starting_top_Å": [0.35, 0.37], "mean_distance_to_the_nearest_like_added_atom_Å": {"H": 2.75}, "the_surface's_atoms": [{"atoms": "14 Pd, bonded to 1 H of the added atoms", "rise_Å": 0.0, "Bader_charge_e": [0.03, 0.03], "change_of_Löwdin_charge_e": -0.01, "size_of_the_Hirshfeld_moment_μB": [0.39, 0.27], "back_bonds_an_atom": {"before": 12.0, "kept": 12.0}, "kept_back_bonds": {"to": "Pd", "length_Å": [2.746, 2.776], "ICOHP_eV": [-0.85, -0.8], "ICOBI": [0.146, 0.132]}}, {"atoms": "16 Pd, bonded to 4 H of the added atoms", "rise_Å": 0.12, "Bader_charge_e": [-0.03, 0.07], "change_of_Löwdin_charge_e": 0.17, "size_of_the_Hirshfeld_moment_μB": [0.28, 0.06], "back_bonds_an_atom": {"before": 8.0, "kept": 8.0}, "kept_back_bonds": {"to": "Pd", "length_Å": [2.745, 2.786], "ICOHP_eV": [-0.94, -0.61], "ICOBI": [0.176, 0.128]}}], "broken_back_bonds_in_the_cell": 0, "the_cell's_net_and_summed_absolute_moments_μB": {"before": [28.15, 28.3], "after": [23.38, 23.2]}}, "levels_eV": {"work_function_before_and_after": {"r²SCAN+rVV10": [5.14, 5.33], "RPBE": [4.9, 5.05], "rev-vdW-DF2": [5.39, 5.51]}, "its_change": {"r²SCAN+rVV10": 0.2, "RPBE": 0.15, "rev-vdW-DF2": 0.12}}, "other_structures": {"others_that_r²SCAN+rVV10_relaxed_to_within_0.01_to_0.2_eV_a_cell": 0, "some_with_other_sites_or_bonds (which needn't be the next lowest)": [{"r²SCAN+rVV10_energy_above_this_one_eV_a_cell": 0.0, "added_atoms": "8 H bonded to 4 Pd; 8 H bonded to 5 Pd. Broken bonds of the surface's own: 0."}, {"r²SCAN+rVV10_energy_above_this_one_eV_a_cell": 0.51, "added_atoms": "9 H bonded to 4 Pd; 6 H bonded to 5 Pd; 1 H bonded to 6 Pd, with at least one of those over 0.6 Å above it. Broken bonds of the surface's own: 0."}, {"r²SCAN+rVV10_energy_above_this_one_eV_a_cell": 1.21, "added_atoms": "16 H bonded to 2 Pd. Broken bonds of the surface's own: 0."}]}, "structure": {"about": "Relaxed in r²SCAN+rVV10, in Cartesian Å, and without its 32 deepest atoms.", "cell": [[11.004, 0.0, 0.0], [0.0, 11.004, 0.0], [0.0, 0.0, 27.0]], "added": ["H 2.75 5.50 10.13", "H 8.26 11.00 10.13", "H 2.75 11.00 10.13", "H 2.75 2.75 10.13", "H 2.75 8.25 10.13", "H 8.25 5.50 10.13", "H 8.25 8.25 10.12", "H 8.25 2.75 10.12", "H 5.50 5.50 10.12", "H 11.00 5.50 10.12", "H 5.50 2.75 10.12", "H 0.00 8.25 10.11", "H 5.50 11.00 10.11", "H 5.50 8.25 10.11", "H 0.00 2.75 10.11", "H 0.00 11.00 10.11"], "others": ["Pd 6.88 9.63 9.87", "Pd 9.63 6.88 9.87", "Pd 1.38 4.13 9.87", "Pd 4.13 6.88 9.87", "Pd 1.38 1.38 9.87", "Pd 4.13 4.13 9.87", "Pd 4.13 1.38 9.87", "Pd 6.88 6.88 9.87", "Pd 4.13 9.63 9.87", "Pd 1.38 6.88 9.87", "Pd 9.63 9.63 9.87", "Pd 9.63 1.37 9.87", "Pd 9.63 4.13 9.87", "Pd 1.38 9.63 9.87", "Pd 6.88 1.38 9.87", "Pd 6.88 4.13 9.87", "Pd 11.00 2.75 7.83", "Pd 5.50 8.25 7.83", "Pd 0.00 8.25 7.83", "Pd 11.00 0.00 7.83", "Pd 5.50 2.75 7.83", "Pd 5.50 0.00 7.83", "Pd 0.00 5.50 7.83", "Pd 5.50 5.50 7.83", "Pd 8.25 2.75 7.83", "Pd 8.25 8.25 7.83", "Pd 8.25 5.50 7.83", "Pd 2.75 8.25 7.83", "Pd 2.75 2.75 7.83", "Pd 2.75 0.00 7.83", "Pd 8.25 11.00 7.83", "Pd 2.75 5.50 7.83", "Pd 6.88 6.88 5.88", "Pd 9.63 4.13 5.88", "Pd 9.63 6.88 5.88", "Pd 9.63 9.63 5.88", "Pd 9.63 1.38 5.88", "Pd 6.88 4.13 5.88", "Pd 6.88 9.63 5.88", "Pd 6.88 1.38 5.88", "Pd 1.38 9.63 5.88", "Pd 1.37 1.38 5.88", "Pd 4.13 9.63 5.88", "Pd 4.13 6.88 5.88", "Pd 1.38 4.13 5.88", "Pd 1.38 6.88 5.88", "Pd 4.13 1.38 5.88", "Pd 4.13 4.13 5.88"]}, "notes_on_the_results": {"doubts": ["It's magnetic in r²SCAN+rVV10 (23.2 μB over all atoms) but hardly or not at all in RPBE, so that may be r²SCAN's known excess of magnetism.", "In r²SCAN+rVV10 the program warned of: unconfirmed state.", "In RPBE the program warned of: unconfirmed state.", "In rev-vdW-DF2 the program warned of: unconfirmed state.", "Of the starting surface: It's magnetic in r²SCAN+rVV10 (28.3 μB over all atoms) but hardly or not at all in RPBE, so that may be r²SCAN's known excess of magnetism.", "Of the starting surface: In r²SCAN+rVV10 the program warned of: unconfirmed state.", "Of the starting surface: In RPBE the program warned of: unconfirmed state.", "Of the starting surface: In rev-vdW-DF2 the program warned of: unconfirmed state."]}, "run_times": ["r²SCAN+rVV10 relaxation of the starting surface in our DFT code, with other functionals' single points (80 atoms): 10,379 s on 16 vCPUs (Intel Xeon).", "r²SCAN+rVV10 relaxations of a gas in our DFT code, with other functionals' single points, 3 runs (1 to 2 atoms): 29 to 261 s each on 8 vCPUs (AMD EPYC).", "relaxations with the treatment undone, on the learned potential PET-MAD-S (1.6): 14 s on 32 vCPUs (AMD EPYC 9755).", "r²SCAN+rVV10 relaxations of the surfaces that products leave behind, in our DFT code, with other functionals' single points, 2 runs (79 to 95 atoms): 2,116 to 2,420 s each on 32 vCPUs (AMD EPYC, Intel Xeon 6975P-C).", "basin hopping on the learned potentials PET-MAD-XS and PET-MAD-S (1.6), 2 runs (96 atoms): 2,435 to 2,442 s each on 16 vCPUs (AMD EPYC).", "r²SCAN+rVV10 relaxations of a coverage's candidates in our DFT code, with other functionals' single points, 2 runs (96 atoms): 3,628 to 9,791 s each on 32 vCPUs (AMD EPYC 9755).", "relaxations with a learned potential, and not DFT (96 atoms): 1 s on one shared H100."]}